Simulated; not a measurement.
{"formula": "Sn2TeSe6", "space_group": "C2/m", "property": "point defect", "of": {"defect": "Sb on Sn's site"}, "method": {"name": "DD-RSH-CAM supercell at one k-point, with the atoms held where r²SCAN+rVV10 left them after a search in PBEsol, and corrected for its size", "program": "VASP 6.6.1, with our DFT code for the band gap and the permittivities, our DFT code for the step to the valence-band top, and pydefect 0.10.1 for the correction", "known_error": "Seventeen donors' levels were 0.19 eV from measured ones on average, but the six deeper than 0.1 eV were 0.4 off and the worst 1.7. Any check of this hybrid's levels against measurement, here or in the notes, used r²SCAN's step from the supercell's highest filled level to the valence-band top. None was repeated with the hybrid's own step, which is used here. That step is calculated in our DFT code, and is taken to be the same in VASP."}, "notes": ["Charges from +1 to −1 were calculated, in a supercell of 54 atoms whose images lie 11.6 Å apart. There, at one mean-value k-point, away from Γ, VASP relaxed ten defect structures with PBEsol, and then, with r²SCAN+rVV10, the best at each charge that the defect held. A relaxation stops, often at its first step in the second functional, once it is predicted to gain under 4 meV more in the first or 8 meV in the second, and that gain is counted. One that runs out of steps may have up to 50 meV left. The size correction (after Kumagai and Oba) uses a static permittivity of 9 to 66 by axis.", "Only the nearest neighbours are listed, so longer bonds may be left out."], "caution": "Some of these results are doubtful; see the notes after them.", "structure": {"cell": {"a": 16.674, "b": 3.864, "c": 7.734, "beta": 103.06}, "sites": [["Sn", "4i", 0.3327, 0, 0.6649], ["Te", "2a", 0, 0, 0], ["Se", "4i", 0.1725, 0, 0.0898], ["Se", "4i", 0.166, 0, 0.5824], ["Se", "4i", 0.5002, 0, 0.7376]], "relaxed_in": "r²SCAN+rVV10", "starting_structure": "a calculated one from the Alexandria database"}, "values": {"host_band_gap_eV": 0.63, "stable_charges": [1, 0, -1], "transition_levels": [{"charges": "+1/0", "above_valence_band_eV": 0.3, "below_conduction_band_eV": 0.33}, {"charges": "0/-1", "above_valence_band_eV": 0.45, "below_conduction_band_eV": 0.18}]}, "ground_state": {"method": "r²SCAN+rVV10", "program": "our DFT code", "energy_above_hull_meV_per_atom": 8, "magnetic_order": "none"}, "notes_on_the_results": {"notes": ["VASP then ran DD-RSH-CAM on three of the defect's structures and on the perfect cell, with the atoms held. Those are the states that were stable in r²SCAN or might become so, and the hybrid hasn't tested any other charge. The valence-band top is the perfect cell's highest level, moved by DD-RSH-CAM's own step from its k-point to the true top, and the gap of 0.6 eV is DD-RSH-CAM's by our DFT code. These values leave out spin–orbit coupling, which hardly changes the ground state's gap. The step from the perfect cell's highest filled level to the valence-band top is 0.41 eV, by two DD-RSH-CAM runs in our DFT code on r²SCAN+rVV10's structures: the perfect supercell at its one k-point, and the crystal's own cell on a k-mesh. Having only one k-point shifts that level, usually downwards through the exact exchange, and counting the step from it cancels that error. DD-RSH-CAM's share of exact exchange falls from 100% at short range to 8% at long range, which is the inverse of the crystal's electronic permittivity, and is half way between at 0.4 Å.", "As the Fermi level rises through the gap, the defect's charge goes from +1 to 0, then −1. (+1/0) lies 0.30 eV above the valence-band top and 0.33 eV below the conduction-band bottom. (0/−1) lies 0.45 eV above the valence-band top and 0.18 eV below the conduction-band bottom.", "Counting from the valence-band top, the study from r²SCAN+rVV10's energies, in HSE06's gap of 0.6 eV, has (+1/0) at 0.17 eV; (0/−1) at 0.30 eV. That puts (+1/0) 0.42 eV and (0/−1) 0.29 eV below HSE06's conduction-band bottom.", "At a charge of +1, it has 6 Se at 2.72 Å, where Sn had 6 Se at 2.72 Å. At a charge of 0, with one unpaired electron and 83% of the atoms' spin on one Sb and six Se, it has 6 Se at 2.76 to 2.79 Å, where Sn had 6 Se at 2.72 Å. At a charge of −1, it has 6 Se at 2.81 to 2.89 Å, where Sn had 6 Se at 2.72 Å.", "Not every starting structure settled in the search for a distortion that traps an electron at a charge of +1, so a lower state at a charge of 0 may have been missed.", "The charge 0 is stable by only 0.08 eV, which is within this method's error, so it may not be stable at all.", "The remaining notes are on the crystal's structure and ground state.", "In r²SCAN+rVV10, a gap as narrow as this crystal's is often half the real one, or less."]}, "run_times": {"this_property": ["Our DFT code, r²SCAN DFPT permittivity and Born charges with their ground state (9 atoms, 96 k-points, 288-point k-mesh for the density and further k-points of its own for the field's response): 2.0 min on 16 vCPUs (AMD EPYC).", "Our DFT code, RPA@r²SCAN dielectric matrix at one q-point with its ground state (9 atoms, 3 k-points, 1,012 empty bands, 150 eV screening cutoff): 17 s on 16 vCPUs (Intel Xeon).", "Our DFT code, DD-RSH-CAM single point (9 atoms, 80 k-points): 4.4 min on 16 vCPUs (Intel Xeon).", "Our DFT code, DD-RSH-CAM's screened stand-in single point with band energies (9 atoms, 80 k-points, bands at 6 k-points): 5.5 min on 16 vCPUs (Intel Xeon).", "Our DFT code, r²SCAN single point, 2 runs (9 atoms): 8 s (36 k-points) and 15 s (160 k-points) on 4 vCPUs (AMD EPYC).", "Our DFT code, r²SCAN single point with band energies (9 atoms, 96 k-points, bands at 170 k-points): 19 s on 16 vCPUs (AMD EPYC).", "Our DFT code, r²SCAN single point with band energies (9 atoms, 96 k-points, bands at 53 k-points): 19 s on 4 vCPUs (AMD EPYC).", "Our DFT code, HSE06 single point with band energies (9 atoms, 80 k-points, bands at 6 k-points): 4.0 min on 16 vCPUs (Intel Xeon).", "Our DFT code, r²SCAN single point with band energies (9 atoms, 96 k-points, bands at 4 k-points): 20 s on 4 vCPUs (Intel Xeon).", "Our DFT code, r²SCAN DFPT Γ-point phonons, permittivity and Born charges with their ground state (9 atoms, 96 k-points, 288-point k-mesh for the density and further k-points of its own for the field's response): 4.3 min on 16 vCPUs (Intel Xeon).", "pydefect, finite-size charge corrections, 12 runs: 2 s each on 4 vCPUs, summing to 24 s.", "Our DFT code, DD-RSH-CAM single point of the perfect supercell for the step to the valence-band top (54 atoms, 1 k-point): 2.1 min on 16 vCPUs (Intel Xeon).", "Our DFT code, DD-RSH-CAM single point with band edges for the step to the valence-band top (9 atoms, 84 k-points): 1.9 min on 16 vCPUs (Intel Xeon).", "Its runs, timed or not, include those on the perfect crystal, and the semilocal search for the defect's structures."]}}